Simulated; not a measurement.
{"series": "On β-ZrF₄(100) with one added ZrF₄ unit, one Zr atom takes one OCH₃ after another", "what_changes": "their number", "about": "These values are gathered from the members' own records, and the series may have further members that aren't given here. A pair of members is compared in the methods that have both. The methods disagree on it if two put it in opposite orders, each by more than any stated margin, and it's otherwise too close to tell if one is within that margin. Signs are counted likewise. A percentage is null where the mean size is within the margin. Agreement between methods doesn't show that they're right.", "quantities": [{"quantity": "the energy to take up the last ligand from its acid, in eV", "methods_and_checks": ["A model of a step in thermal atomic layer etching. Materials and reagents are varied systematically, so this pair needn't be a known or workable etch. Each value is the energy of its equation's right side less the left, so a large positive one is a very unfavourable step. What isn't in square brackets is a gas. Each gas is the one written molecule, though some would condense or form dimers, as those of Al and Ga do strongly. Plane-wave PAW DFT, with no zero-point terms. Learned potentials proposed the structures, r²SCAN+rVV10 converged them, and any other method is a single point on those. RPBE has no dispersion term, so can put a state that dispersion binds, as it does a large adsorbed molecule, far too high. This sort missed our check against the temperatures at which chlorosilanes and TiCl₄ begin to etch fluoride powders, which tests only an order. Over 17 cases, the energy of an atom's whole removal from one flat face in r²SCAN+rVV10 put 28 of 38 like pairs (74%) in the measured order, where the mark was 75% and chance gives 50%. Those cases rest on seven slabs, and no other ligand or sort of surface was tested. With two or more ligands on the atom, one search alone can miss a far lower form. "], "members": [{"member": "1", "note": "[surface] + CH₃OH → [Zr with 1 OCH₃] + HF. It starts from a rebuilt surface, 0.06 eV below the prepared one in r²SCAN+rVV10, in which the Zr atom has 6 F as neighbours. HSE06-D3(BJ), rev-vdW-DF2 and above all RPBE put the prepared surface below the rebuilt one, which shifts their values wherever only one side is rebuilt.", "r²SCAN+rVV10": 0.1, "HSE06-D3(BJ)": -0.08, "rev-vdW-DF2": -0.08, "ωB97M-V": 0.1}, {"member": "2", "note": "[Zr with 1 OCH₃] + CH₃OH → [Zr with 2 OCH₃] + HF. It starts from a rebuilt surface, 0.06 eV below the prepared one in r²SCAN+rVV10, in which the Zr atom has 6 F as neighbours. HSE06-D3(BJ), rev-vdW-DF2 and above all RPBE put the prepared surface below the rebuilt one, which shifts their values wherever only one side is rebuilt.", "r²SCAN+rVV10": 0.12, "HSE06-D3(BJ)": 0.07, "rev-vdW-DF2": 0.09, "RPBE": 0.27, "ωB97M-V": 0.11}, {"member": "3", "note": "[Zr with 2 OCH₃] + CH₃OH → [Zr with 3 OCH₃] + HF. It starts from a rebuilt surface, 0.06 eV below the prepared one in r²SCAN+rVV10, in which the Zr atom has 6 F as neighbours. HSE06-D3(BJ), rev-vdW-DF2 and above all RPBE put the prepared surface below the rebuilt one, which shifts their values wherever only one side is rebuilt. With 3 OCH₃, the Zr atom has moved 2.9 Å from its place in the rebuilt surface.", "r²SCAN+rVV10": 0.09, "HSE06-D3(BJ)": 0.01, "rev-vdW-DF2": -0.02, "RPBE": 0.11, "ωB97M-V": 0.09}, {"member": "4", "note": "[Zr with 3 OCH₃] + CH₃OH → [Zr with 4 OCH₃] + HF. It starts from a rebuilt surface, 0.06 eV below the prepared one in r²SCAN+rVV10, in which the Zr atom has 6 F as neighbours. HSE06-D3(BJ), rev-vdW-DF2 and above all RPBE put the prepared surface below the rebuilt one, which shifts their values wherever only one side is rebuilt. With 3 OCH₃, the Zr atom has moved 2.9 Å from its place in the rebuilt surface. With 4 OCH₃, the Zr atom has moved 2.9 Å from its place in the rebuilt surface.", "r²SCAN+rVV10": 0.29, "HSE06-D3(BJ)": 0.23, "rev-vdW-DF2": 0.27, "RPBE": 0.48, "ωB97M-V": 0.26}]}, {"quantity": "the energy for the atom to leave with its ligands, in eV", "methods_and_checks": ["A model of a step in thermal atomic layer etching. Materials and reagents are varied systematically, so this pair needn't be a known or workable etch. Each value is the energy of its equation's right side less the left, so a large positive one is a very unfavourable step. What isn't in square brackets is a gas. Each gas is the one written molecule, though some would condense or form dimers, as those of Al and Ga do strongly. Plane-wave PAW DFT, with no zero-point terms. Learned potentials proposed the structures, r²SCAN+rVV10 converged them, and any other method is a single point on those. RPBE has no dispersion term, so can put a state that dispersion binds, as it does a large adsorbed molecule, far too high. This sort missed our check against the temperatures at which chlorosilanes and TiCl₄ begin to etch fluoride powders, which tests only an order. Over 17 cases, the energy of an atom's whole removal from one flat face in r²SCAN+rVV10 put 28 of 38 like pairs (74%) in the measured order, where the mark was 75% and chance gives 50%. Those cases rest on seven slabs, and no other ligand or sort of surface was tested. With two or more ligands on the atom, one search alone can miss a far lower form. "], "members": [{"member": "1", "note": "[Zr with 1 OCH₃] → [vacancy] + ZrF₃(OCH₃). It starts from a rebuilt surface, 0.06 eV below the prepared one in r²SCAN+rVV10, in which the Zr atom has 6 F as neighbours. HSE06-D3(BJ), rev-vdW-DF2 and above all RPBE put the prepared surface below the rebuilt one, which shifts their values wherever only one side is rebuilt.", "r²SCAN+rVV10": 2.38, "HSE06-D3(BJ)": 1.94, "rev-vdW-DF2": 1.64, "RPBE": -0.27, "ωB97M-V": 2.37}, {"member": "2", "note": "[Zr with 2 OCH₃] → [vacancy] + ZrF₂(OCH₃)₂. It starts from a rebuilt surface, 0.06 eV below the prepared one in r²SCAN+rVV10, in which the Zr atom has 6 F as neighbours. HSE06-D3(BJ), rev-vdW-DF2 and above all RPBE put the prepared surface below the rebuilt one, which shifts their values wherever only one side is rebuilt.", "r²SCAN+rVV10": 2.71, "HSE06-D3(BJ)": 2.27, "rev-vdW-DF2": 1.98, "RPBE": -0.03, "ωB97M-V": 2.69}, {"member": "3", "note": "[Zr with 3 OCH₃] → [vacancy] + ZrF(OCH₃)₃. It starts from a rebuilt surface, 0.06 eV below the prepared one in r²SCAN+rVV10, in which the Zr atom has 6 F as neighbours. HSE06-D3(BJ), rev-vdW-DF2 and above all RPBE put the prepared surface below the rebuilt one, which shifts their values wherever only one side is rebuilt. With 3 OCH₃, the Zr atom has moved 2.9 Å from its place in the rebuilt surface.", "r²SCAN+rVV10": 3.14, "HSE06-D3(BJ)": 2.74, "rev-vdW-DF2": 2.49, "RPBE": 0.43, "ωB97M-V": 3.1}, {"member": "4", "note": "[Zr with 4 OCH₃] → [vacancy] + Zr(OCH₃)₄. It starts from a rebuilt surface, 0.06 eV below the prepared one in r²SCAN+rVV10, in which the Zr atom has 6 F as neighbours. HSE06-D3(BJ), rev-vdW-DF2 and above all RPBE put the prepared surface below the rebuilt one, which shifts their values wherever only one side is rebuilt. With 4 OCH₃, the Zr atom has moved 2.9 Å from its place in the rebuilt surface.", "r²SCAN+rVV10": 3.43, "HSE06-D3(BJ)": 3.03, "rev-vdW-DF2": 2.77, "RPBE": 0.58, "ωB97M-V": 3.39}], "agreement": {"margin": 0.03, "all methods but RPBE": {"on_each_member's_sign": {"agree": 4, "disagree": 0}, "on_each_pair's_order": {"agree": 6, "disagree": 0}}, "all methods": {"on_each_member's_sign": {"agree": 2, "disagree": 1, "too_close_to_tell": 1}, "on_each_pair's_order": {"agree": 6, "disagree": 0}}, "HSE06-D3(BJ) against r²SCAN+rVV10": {"on_each_member's_sign": {"agree": 4, "disagree": 0}, "on_each_pair's_order": {"agree": 6, "disagree": 0}, "mean_difference": -0.42, "mean_absolute_difference_as_percent_of_the_mean_size": 14.4, "mean_absolute_difference_in_changes_between_members_as_percent_of_their_mean_size": 4.5}, "rev-vdW-DF2 against r²SCAN+rVV10": {"on_each_member's_sign": {"agree": 4, "disagree": 0}, "on_each_pair's_order": {"agree": 6, "disagree": 0}, "mean_difference": -0.695, "mean_absolute_difference_as_percent_of_the_mean_size": 23.8, "mean_absolute_difference_in_changes_between_members_as_percent_of_their_mean_size": 9.5}, "ωB97M-V against r²SCAN+rVV10": {"on_each_member's_sign": {"agree": 4, "disagree": 0}, "on_each_pair's_order": {"agree": 6, "disagree": 0}, "mean_difference": -0.0275, "mean_absolute_difference_as_percent_of_the_mean_size": 0.9, "mean_absolute_difference_in_changes_between_members_as_percent_of_their_mean_size": 3.1}, "RPBE against r²SCAN+rVV10": {"on_each_member's_sign": {"agree": 2, "disagree": 1, "too_close_to_tell": 1}, "on_each_pair's_order": {"agree": 6, "disagree": 0}, "mean_difference": -2.74, "mean_absolute_difference_as_percent_of_the_mean_size": 93.9, "mean_absolute_difference_in_changes_between_members_as_percent_of_their_mean_size": 17.6}}}, {"quantity": "the energy of the whole removal from this site, in eV", "methods_and_checks": ["A model of a step in thermal atomic layer etching. Materials and reagents are varied systematically, so this pair needn't be a known or workable etch. Each value is the energy of its equation's right side less the left, so a large positive one is a very unfavourable step. What isn't in square brackets is a gas. Each gas is the one written molecule, though some would condense or form dimers, as those of Al and Ga do strongly. Plane-wave PAW DFT, with no zero-point terms. Learned potentials proposed the structures, r²SCAN+rVV10 converged them, and any other method is a single point on those. RPBE has no dispersion term, so can put a state that dispersion binds, as it does a large adsorbed molecule, far too high. This sort missed our check against the temperatures at which chlorosilanes and TiCl₄ begin to etch fluoride powders, which tests only an order. Over 17 cases, the energy of an atom's whole removal from one flat face in r²SCAN+rVV10 put 28 of 38 like pairs (74%) in the measured order, where the mark was 75% and chance gives 50%. Those cases rest on seven slabs, and no other ligand or sort of surface was tested. With two or more ligands on the atom, one search alone can miss a far lower form. "], "members": [{"member": "1", "note": "[surface] + CH₃OH → [vacancy] + ZrF₃(OCH₃) + HF. It starts from a rebuilt surface, 0.06 eV below the prepared one in r²SCAN+rVV10, in which the Zr atom has 6 F as neighbours. HSE06-D3(BJ), rev-vdW-DF2 and above all RPBE put the prepared surface below the rebuilt one, which shifts their values wherever only one side is rebuilt.", "r²SCAN+rVV10": 2.48, "HSE06-D3(BJ)": 1.86, "rev-vdW-DF2": 1.55, "ωB97M-V": 2.47}, {"member": "2", "note": "[surface] + 2 CH₃OH → [vacancy] + ZrF₂(OCH₃)₂ + 2 HF. It starts from a rebuilt surface, 0.06 eV below the prepared one in r²SCAN+rVV10, in which the Zr atom has 6 F as neighbours. HSE06-D3(BJ), rev-vdW-DF2 and above all RPBE put the prepared surface below the rebuilt one, which shifts their values wherever only one side is rebuilt.", "r²SCAN+rVV10": 2.93, "HSE06-D3(BJ)": 2.27, "rev-vdW-DF2": 1.98, "RPBE": 0.05, "ωB97M-V": 2.9}, {"member": "3", "note": "[surface] + 3 CH₃OH → [vacancy] + ZrF(OCH₃)₃ + 3 HF. It starts from a rebuilt surface, 0.06 eV below the prepared one in r²SCAN+rVV10, in which the Zr atom has 6 F as neighbours. HSE06-D3(BJ), rev-vdW-DF2 and above all RPBE put the prepared surface below the rebuilt one, which shifts their values wherever only one side is rebuilt.", "r²SCAN+rVV10": 3.46, "HSE06-D3(BJ)": 2.74, "rev-vdW-DF2": 2.47, "ωB97M-V": 3.4}, {"member": "4", "note": "[surface] + 4 CH₃OH → [vacancy] + Zr(OCH₃)₄ + 4 HF. It starts from a rebuilt surface, 0.06 eV below the prepared one in r²SCAN+rVV10, in which the Zr atom has 6 F as neighbours. HSE06-D3(BJ), rev-vdW-DF2 and above all RPBE put the prepared surface below the rebuilt one, which shifts their values wherever only one side is rebuilt.", "r²SCAN+rVV10": 4.03, "HSE06-D3(BJ)": 3.27, "rev-vdW-DF2": 3.02, "ωB97M-V": 3.96}]}, {"quantity": "the energy of the whole removal from the bulk crystal, in eV", "methods_and_checks": ["A model of a step in thermal atomic layer etching. Materials and reagents are varied systematically, so this pair needn't be a known or workable etch. Each value is the energy of its equation's right side less the left, so a large positive one is a very unfavourable step. What isn't in square brackets is a gas. Each gas is the one written molecule, though some would condense or form dimers, as those of Al and Ga do strongly. Plane-wave PAW DFT, with no zero-point terms. Learned potentials proposed the structures, r²SCAN+rVV10 converged them, and any other method is a single point on those. RPBE has no dispersion term, so can put a state that dispersion binds, as it does a large adsorbed molecule, far too high. This sort missed our check against the temperatures at which chlorosilanes and TiCl₄ begin to etch fluoride powders, which tests only an order. Over 17 cases, the energy of an atom's whole removal from one flat face in r²SCAN+rVV10 put 28 of 38 like pairs (74%) in the measured order, where the mark was 75% and chance gives 50%. Those cases rest on seven slabs, and no other ligand or sort of surface was tested. With two or more ligands on the atom, one search alone can miss a far lower form. "], "members": [{"member": "1", "note": "[Zr's share of the crystal] + CH₃OH → ZrF₃(OCH₃) + HF.", "r²SCAN+rVV10": 2.97, "HSE06-D3(BJ)": 2.61, "rev-vdW-DF2": 2.23, "RPBE": 0.79, "ωB97M-V": 2.97}, {"member": "2", "note": "[Zr's share of the crystal] + 2 CH₃OH → ZrF₂(OCH₃)₂ + 2 HF.", "r²SCAN+rVV10": 3.43, "HSE06-D3(BJ)": 3.02, "rev-vdW-DF2": 2.66, "RPBE": 1.3, "ωB97M-V": 3.41}, {"member": "3", "note": "[Zr's share of the crystal] + 3 CH₃OH → ZrF(OCH₃)₃ + 3 HF.", "r²SCAN+rVV10": 3.95, "HSE06-D3(BJ)": 3.49, "rev-vdW-DF2": 3.15, "RPBE": 1.87, "ωB97M-V": 3.91}, {"member": "4", "note": "[Zr's share of the crystal] + 4 CH₃OH → Zr(OCH₃)₄ + 4 HF.", "r²SCAN+rVV10": 4.53, "HSE06-D3(BJ)": 4.02, "rev-vdW-DF2": 3.7, "RPBE": 2.5, "ωB97M-V": 4.46}], "agreement": {"margin": 0.03, "all methods but RPBE": {"on_each_member's_sign": {"agree": 4, "disagree": 0}, "on_each_pair's_order": {"agree": 6, "disagree": 0}}, "all methods": {"on_each_member's_sign": {"agree": 4, "disagree": 0}, "on_each_pair's_order": {"agree": 6, "disagree": 0}}, "HSE06-D3(BJ) against r²SCAN+rVV10": {"on_each_member's_sign": {"agree": 4, "disagree": 0}, "on_each_pair's_order": {"agree": 6, "disagree": 0}, "mean_difference": -0.435, "mean_absolute_difference_as_percent_of_the_mean_size": 11.7, "mean_absolute_difference_in_changes_between_members_as_percent_of_their_mean_size": 9.6}, "rev-vdW-DF2 against r²SCAN+rVV10": {"on_each_member's_sign": {"agree": 4, "disagree": 0}, "on_each_pair's_order": {"agree": 6, "disagree": 0}, "mean_difference": -0.785, "mean_absolute_difference_as_percent_of_the_mean_size": 21.1, "mean_absolute_difference_in_changes_between_members_as_percent_of_their_mean_size": 5.8}, "ωB97M-V against r²SCAN+rVV10": {"on_each_member's_sign": {"agree": 4, "disagree": 0}, "on_each_pair's_order": {"agree": 6, "disagree": 0}, "mean_difference": -0.0325, "mean_absolute_difference_as_percent_of_the_mean_size": 0.9, "mean_absolute_difference_in_changes_between_members_as_percent_of_their_mean_size": 4.4}, "RPBE against r²SCAN+rVV10": {"on_each_member's_sign": {"agree": 4, "disagree": 0}, "on_each_pair's_order": {"agree": 6, "disagree": 0}, "mean_difference": -2.1, "mean_absolute_difference_as_percent_of_the_mean_size": 56.6, "mean_absolute_difference_in_changes_between_members_as_percent_of_their_mean_size": 9.6}}}, {"quantity": "the energy to take up the last ligand from another reagent, in eV", "methods_and_checks": ["A model of a step in thermal atomic layer etching. Materials and reagents are varied systematically, so this pair needn't be a known or workable etch. Each value is the energy of its equation's right side less the left, so a large positive one is a very unfavourable step. What isn't in square brackets is a gas. Each gas is the one written molecule, though some would condense or form dimers, as those of Al and Ga do strongly. Plane-wave PAW DFT, with no zero-point terms. Learned potentials proposed the structures, r²SCAN+rVV10 converged them, and any other method is a single point on those. RPBE has no dispersion term, so can put a state that dispersion binds, as it does a large adsorbed molecule, far too high. This sort missed our check against the temperatures at which chlorosilanes and TiCl₄ begin to etch fluoride powders, which tests only an order. Over 17 cases, the energy of an atom's whole removal from one flat face in r²SCAN+rVV10 put 28 of 38 like pairs (74%) in the measured order, where the mark was 75% and chance gives 50%. Those cases rest on seven slabs, and no other ligand or sort of surface was tested. With two or more ligands on the atom, one search alone can miss a far lower form. "], "members": [{"member": "1", "note": "[surface] + Si(CH₃)₃(OCH₃) → [Zr with 1 OCH₃] + SiF(CH₃)₃. It starts from a rebuilt surface, 0.06 eV below the prepared one in r²SCAN+rVV10, in which the Zr atom has 6 F as neighbours. HSE06-D3(BJ), rev-vdW-DF2 and above all RPBE put the prepared surface below the rebuilt one, which shifts their values wherever only one side is rebuilt.", "RPBE": -0.8, "ωB97M-V": -0.41}, {"member": "2", "note": "[Zr with 1 OCH₃] + Si(CH₃)₃(OCH₃) → [Zr with 2 OCH₃] + SiF(CH₃)₃. It starts from a rebuilt surface, 0.06 eV below the prepared one in r²SCAN+rVV10, in which the Zr atom has 6 F as neighbours. HSE06-D3(BJ), rev-vdW-DF2 and above all RPBE put the prepared surface below the rebuilt one, which shifts their values wherever only one side is rebuilt.", "r²SCAN+rVV10": -0.42, "HSE06-D3(BJ)": -0.43, "rev-vdW-DF2": -0.42, "RPBE": -0.35, "ωB97M-V": -0.41}, {"member": "3", "note": "[Zr with 2 OCH₃] + Si(CH₃)₃(OCH₃) → [Zr with 3 OCH₃] + SiF(CH₃)₃. It starts from a rebuilt surface, 0.06 eV below the prepared one in r²SCAN+rVV10, in which the Zr atom has 6 F as neighbours. HSE06-D3(BJ), rev-vdW-DF2 and above all RPBE put the prepared surface below the rebuilt one, which shifts their values wherever only one side is rebuilt. With 3 OCH₃, the Zr atom has moved 2.9 Å from its place in the rebuilt surface.", "HSE06-D3(BJ)": -0.5, "rev-vdW-DF2": -0.53, "RPBE": -0.5, "ωB97M-V": -0.42}, {"member": "4", "note": "[Zr with 3 OCH₃] + Si(CH₃)₃(OCH₃) → [Zr with 4 OCH₃] + SiF(CH₃)₃. It starts from a rebuilt surface, 0.06 eV below the prepared one in r²SCAN+rVV10, in which the Zr atom has 6 F as neighbours. HSE06-D3(BJ), rev-vdW-DF2 and above all RPBE put the prepared surface below the rebuilt one, which shifts their values wherever only one side is rebuilt. With 3 OCH₃, the Zr atom has moved 2.9 Å from its place in the rebuilt surface. With 4 OCH₃, the Zr atom has moved 2.9 Å from its place in the rebuilt surface.", "r²SCAN+rVV10": -0.26, "HSE06-D3(BJ)": -0.27, "rev-vdW-DF2": -0.23, "RPBE": -0.13, "ωB97M-V": -0.26}]}, {"quantity": "the energy of the whole removal from this site by that reagent, in eV", "methods_and_checks": ["A model of a step in thermal atomic layer etching. Materials and reagents are varied systematically, so this pair needn't be a known or workable etch. Each value is the energy of its equation's right side less the left, so a large positive one is a very unfavourable step. What isn't in square brackets is a gas. Each gas is the one written molecule, though some would condense or form dimers, as those of Al and Ga do strongly. Plane-wave PAW DFT, with no zero-point terms. Learned potentials proposed the structures, r²SCAN+rVV10 converged them, and any other method is a single point on those. RPBE has no dispersion term, so can put a state that dispersion binds, as it does a large adsorbed molecule, far too high. This sort missed our check against the temperatures at which chlorosilanes and TiCl₄ begin to etch fluoride powders, which tests only an order. Over 17 cases, the energy of an atom's whole removal from one flat face in r²SCAN+rVV10 put 28 of 38 like pairs (74%) in the measured order, where the mark was 75% and chance gives 50%. Those cases rest on seven slabs, and no other ligand or sort of surface was tested. With two or more ligands on the atom, one search alone can miss a far lower form. "], "members": [{"member": "1", "note": "[surface] + Si(CH₃)₃(OCH₃) → [vacancy] + ZrF₃(OCH₃) + SiF(CH₃)₃. It starts from a rebuilt surface, 0.06 eV below the prepared one in r²SCAN+rVV10, in which the Zr atom has 6 F as neighbours. HSE06-D3(BJ), rev-vdW-DF2 and above all RPBE put the prepared surface below the rebuilt one, which shifts their values wherever only one side is rebuilt.", "r²SCAN+rVV10": 1.93, "HSE06-D3(BJ)": 1.35, "ωB97M-V": 1.95}, {"member": "2", "note": "[surface] + 2 Si(CH₃)₃(OCH₃) → [vacancy] + ZrF₂(OCH₃)₂ + 2 SiF(CH₃)₃. It starts from a rebuilt surface, 0.06 eV below the prepared one in r²SCAN+rVV10, in which the Zr atom has 6 F as neighbours. HSE06-D3(BJ), rev-vdW-DF2 and above all RPBE put the prepared surface below the rebuilt one, which shifts their values wherever only one side is rebuilt.", "r²SCAN+rVV10": 1.84, "HSE06-D3(BJ)": 1.25, "ωB97M-V": 1.87}, {"member": "3", "note": "[surface] + 3 Si(CH₃)₃(OCH₃) → [vacancy] + ZrF(OCH₃)₃ + 3 SiF(CH₃)₃. It starts from a rebuilt surface, 0.06 eV below the prepared one in r²SCAN+rVV10, in which the Zr atom has 6 F as neighbours. HSE06-D3(BJ), rev-vdW-DF2 and above all RPBE put the prepared surface below the rebuilt one, which shifts their values wherever only one side is rebuilt.", "r²SCAN+rVV10": 1.82, "ωB97M-V": 1.85}, {"member": "4", "note": "[surface] + 4 Si(CH₃)₃(OCH₃) → [vacancy] + Zr(OCH₃)₄ + 4 SiF(CH₃)₃. It starts from a rebuilt surface, 0.06 eV below the prepared one in r²SCAN+rVV10, in which the Zr atom has 6 F as neighbours. HSE06-D3(BJ), rev-vdW-DF2 and above all RPBE put the prepared surface below the rebuilt one, which shifts their values wherever only one side is rebuilt.", "r²SCAN+rVV10": 1.85, "HSE06-D3(BJ)": 1.24, "ωB97M-V": 1.89}]}]}